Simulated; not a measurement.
{"formula": "Dy2O3", "space_group": "Ia-3", "property": "cell", "units": {"volume": "Å³ per atom", "a": "Å"}, "notes": ["A calculated cell leaves out zero-point and thermal expansion, unless its method names them.", "The starting structure is a calculated one from the Materials Project, with 40 atoms in the primitive cell.", "Our PAW files hold the 4f electrons of Dy in the core, as those of a trivalent ion, so its 4f moments and levels are left out unless a method treats that shell by name.", "A method without structure_from relaxed the crystal itself. Its time sums all of its runs on this crystal, with any search of magnetic orders. A method with structure_from starts from that ground state, whose runs its time leaves out, and so does one with relaxed_again_from, which then relaxes the crystal by its own method. Runs on elements and free atoms, which many crystals share, are mostly left out too. Machines differ, so like runs' times can differ severalfold. K-points are counted before symmetry."], "calculated": {"the local density approximation": [{"method": "LDA", "program": "our DFT code", "values": {"volume": 14.26, "a": 10.449}, "vCPU_hours": 0.17, "longest_run": "Our DFT code, LDA single point with band energies (40 atoms, 3×3×3 k-mesh, bands at 12 k-points): 20 s on 4 vCPUs (AMD EPYC)"}], "GGAs": [{"method": "AM05", "program": "VASP 6.6.1", "values": {"volume": 14.69, "a": 10.554}}, {"method": "BLYP", "program": "our DFT code", "values": {"volume": 15.65, "a": 10.778}, "vCPU_hours": 0.36, "longest_run": "Our DFT code, BLYP relaxation (40 atoms, 3×3×3 k-mesh, 6 steps): 53 s on 16 vCPUs (AMD EPYC)"}, {"method": "PBE", "program": "VASP 6.6.1", "values": {"volume": 15.18, "a": 10.668}}, {"method": "PBE", "program": "our DFT code", "values": {"volume": 15.19, "a": 10.671}, "vCPU_hours": 0.24, "longest_run": "Our DFT code, PBE relaxation (40 atoms, 3×3×3 k-mesh, 5 steps): 23 s on 16 vCPUs (AMD EPYC)"}, {"method": "PBEsol", "program": "our DFT code", "values": {"volume": 14.66, "a": 10.546}, "vCPU_hours": 0.34, "longest_run": "Our DFT code, PBEsol relaxation (40 atoms, 3×3×3 k-mesh, 5 steps): 41 s on 16 vCPUs (AMD EPYC)"}, {"method": "PBEsol", "program": "VASP 6.6.1", "values": {"volume": 14.66, "a": 10.545}}, {"method": "revPBE", "program": "our DFT code", "values": {"volume": 15.48, "a": 10.738}, "vCPU_hours": 0.22, "longest_run": "Our DFT code, revPBE single point (40 atoms, 3×3×3 k-mesh, spin-polarised): 24 s on 4 vCPUs (AMD EPYC)"}, {"method": "RPBE", "program": "our DFT code", "values": {"volume": 15.58, "a": 10.763}, "vCPU_hours": 0.23, "longest_run": "Our DFT code, RPBE single point (40 atoms, 3×3×3 k-mesh, spin-polarised): 24 s on 4 vCPUs (AMD EPYC)"}], "GGAs with dispersion forces": [{"method": "BEEF-vdW", "program": "VASP 6.6.1", "values": {"volume": 15.37, "a": 10.714}}, {"method": "optB86b-vdW", "program": "VASP 6.6.1", "values": {"volume": 14.92, "a": 10.607}}, {"method": "optB88-vdW", "program": "VASP 6.6.1", "values": {"volume": 15.07, "a": 10.642}}, {"method": "PBE+D3", "program": "our DFT code", "values": {"volume": 14.91, "a": 10.606}, "vCPU_hours": 0.19, "longest_run": "Our DFT code, PBE+D3 single point (40 atoms, 3×3×3 k-mesh, spin-polarised): 21 s on 4 vCPUs (AMD EPYC)"}, {"method": "rev-vdW-DF2", "program": "VASP 6.6.1", "values": {"volume": 14.94, "a": 10.613}}, {"method": "revPBE+D3", "program": "our DFT code", "values": {"volume": 14.94, "a": 10.611}, "vCPU_hours": 0.22, "longest_run": "Our DFT code, revPBE+D3 single point (40 atoms, 3×3×3 k-mesh, spin-polarised): 24 s on 4 vCPUs (AMD EPYC)"}, {"method": "rVV10", "program": "VASP 6.6.1", "values": {"volume": 15.4, "a": 10.72}}, {"method": "vdW-DF-cx", "program": "VASP 6.6.1", "values": {"volume": 14.78, "a": 10.574}}, {"method": "vdW-DF2", "program": "VASP 6.6.1", "values": {"volume": 15.98, "a": 10.852}}, {"method": "vdW-DF3-opt2", "program": "VASP 6.6.1", "values": {"volume": 14.88, "a": 10.598}}], "meta-GGAs": [{"method": "LAK", "program": "VASP 6.6.1", "values": {"volume": 15.25, "a": 10.686}}, {"method": "MS2", "program": "VASP 6.6.1", "values": {"volume": 14.65, "a": 10.542}}, {"method": "revTPSS", "program": "VASP 6.6.1", "values": {"volume": 14.93, "a": 10.61}}, {"method": "r²SCAN", "program": "our DFT code", "values": {"volume": 14.88, "a": 10.598}, "vCPU_hours": 0.21, "longest_run": "Our DFT code, r²SCAN relaxation (40 atoms, 3×3×3 k-mesh, 6 steps): 13 s on 16 vCPUs (AMD EPYC)"}, {"method": "r²SCAN", "program": "VASP 6.6.1", "values": {"volume": 14.88, "a": 10.599}}, {"method": "r²SCAN+D3", "program": "our DFT code", "values": {"volume": 14.76, "a": 10.569}, "vCPU_hours": 0.22, "longest_run": "Our DFT code, r²SCAN+D3 single point (40 atoms, 4×4×4 k-mesh): 36 s on 4 vCPUs (AMD EPYC)"}, {"method": "r²SCAN+D4", "program": "our DFT code", "values": {"volume": 14.79, "a": 10.576}, "vCPU_hours": 0.18, "longest_run": "Our DFT code, r²SCAN+D4 single point with band energies (40 atoms, 3×3×3 k-mesh, bands at 26 k-points): 10 s on 16 vCPUs (AMD EPYC)"}, {"method": "r²SCAN+rVV10", "program": "our DFT code", "values": {"volume": 14.75, "a": 10.567}, "vCPU_hours": 0.23, "longest_run": "Our DFT code, r²SCAN+rVV10 single point (40 atoms, 4×4×4 k-mesh): 13 s on 16 vCPUs (AMD EPYC)"}, {"method": "SCAN", "program": "VASP 6.6.1", "values": {"volume": 14.69, "a": 10.552}}], "hybrid functionals": [{"method": "B3LYP", "program": "our DFT code", "values": {"volume": 15.28, "a": 10.693}, "vCPU_hours": 2.6, "longest_run": "Our DFT code, B3LYP relaxation (40 atoms, 2×2×2 k-mesh, 5 steps): 7.4 min on 16 vCPUs (AMD EPYC)"}, {"method": "HSE06", "program": "our DFT code", "values": {"volume": 14.87, "a": 10.595}, "vCPU_hours": 2.0, "longest_run": "Our DFT code, HSE06 relaxation (40 atoms, 2×2×2 k-mesh, 4 steps): 4.7 min on 16 vCPUs (AMD EPYC)"}, {"method": "HSE06+D3", "program": "our DFT code", "values": {"volume": 14.51, "a": 10.509}, "vCPU_hours": 1.6, "longest_run": "Our DFT code, HSE06+D3 relaxation (40 atoms, 2×2×2 k-mesh, 4 steps): 3.7 min on 16 vCPUs (AMD EPYC)"}, {"method": "HSEsol", "program": "our DFT code", "values": {"volume": 14.53, "a": 10.514}, "vCPU_hours": 1.8, "longest_run": "Our DFT code, HSEsol relaxation (40 atoms, 2×2×2 k-mesh, 5 steps): 4.3 min on 16 vCPUs (AMD EPYC)"}, {"method": "PBE0", "program": "our DFT code", "values": {"volume": 14.88, "a": 10.598}, "vCPU_hours": 1.6, "longest_run": "Our DFT code, PBE0 relaxation (40 atoms, 2×2×2 k-mesh, 4 steps): 3.4 min on 16 vCPUs (AMD EPYC)"}, {"method": "r²SCAN0", "program": "our DFT code", "values": {"volume": 14.73, "a": 10.562}, "vCPU_hours": 2.2, "longest_run": "Our DFT code, r²SCAN0 relaxation (40 atoms, 2×2×2 k-mesh, 5 steps): 6.0 min on 16 vCPUs (AMD EPYC)"}, {"method": "r²SCANh", "program": "our DFT code", "values": {"volume": 14.81, "a": 10.582}, "vCPU_hours": 1.9, "longest_run": "Our DFT code, r²SCANh relaxation (40 atoms, 2×2×2 k-mesh, 4 steps): 4.8 min on 16 vCPUs (AMD EPYC)"}]}, "without_a_value": [{"methods": ["HSE06 in VASP"], "why": "Our set-up doesn't run it."}, {"methods": ["r²SCAN in ABINIT"], "why": "Our set-up doesn't run it."}, {"methods": ["r²SCAN-L in VASP"], "why": "Our set-up doesn't run it."}, {"methods": ["OFR2 in VASP"], "why": "Our set-up doesn't run it."}]}